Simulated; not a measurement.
{"formula": "Y6CS5", "space_group": "C2/m", "property": "Bader charges", "method": {"name": "r²SCAN, with Bader's analysis of the density", "program": "our DFT code", "known_error": "In our tests on over 100 crystals, our DFT code's and VASP's mean charges of an element differed by 0.01 e in the median, and by about 0.3 e at most, in perchlorates, where our DFT code's match a calculation with all the electrons."}, "notes": ["Sites are numbered by element in the order of the structure's list, and are given only where an element's atoms differ by 0.05 e or more.", "A Bader charge is not an oxidation state: in a salt it's usually smaller, and in an alloy it also counts how the atoms share the space.", "Our own script averages the atoms' charges, and gives any maximum of the density on a bond between two like atoms of a non-metal or metalloid to those atoms.", "Electrons between the atoms, as in an electride, count as an atom's unless the density has a maximum there."], "structure": {"cell": {"a": 6.702, "b": 11.601, "c": 6.713, "beta": 109.45}, "sites": [["Y", "4i", 0.2293, 0, 0.7688], ["Y", "8j", 0.23, 0.1536, 0.2297], ["C", "2a", 0, 0, 0], ["S", "2d", 0, 0.5, 0.5], ["S", "4g", 0, 0.3337, 0], ["S", "4h", 0, 0.1718, 0.5]], "relaxed_in": "r²SCAN", "starting_structure": "a calculated one from the Alexandria database"}, "values": {"mean_charges_e": {"Y": 1.76, "C": -2.45, "S": -1.63}, "charges_of_unlike_sites_e": {"S1": -1.6, "S2": -1.67, "S3": -1.6}, "mean_basin_volumes_Å3": {"Y": 15.0, "C": 21.6, "S": 26.9}}, "ground_state": {"method": "r²SCAN", "program": "our DFT code", "energy_above_hull_meV_per_atom": 0, "magnetic_order": "none"}, "run_times": {"this_property": ["Our DFT code, r²SCAN single point with Bader charges (12 atoms, 448 k-points): 13 s on 16 vCPUs (AMD EPYC)."]}}